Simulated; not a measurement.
{"formula": "BaZr5N7", "space_group": "Cmcm", "property": "Bader charges", "method": {"name": "r²SCAN, with Bader's analysis of the density", "program": "our DFT code", "known_error": "In our tests on over 100 crystals, our DFT code's and VASP's mean charges of an element differed by 0.01 e in the median, and by about 0.3 e at most, in perchlorates, where our DFT code's match a calculation with all the electrons."}, "notes": ["Sites are numbered by element in the order of the structure's list, and are given only where an element's atoms differ by 0.05 e or more.", "A Bader charge is not an oxidation state: in a salt it's usually smaller, and in an alloy it also counts how the atoms share the space.", "Our own script averages the atoms' charges, and gives any maximum of the density on a bond between two like atoms of a non-metal or metalloid to those atoms.", "Electrons between the atoms, as in an electride, count as an atom's unless the density has a maximum there."], "structure": {"cell": {"a": 3.252, "b": 10.88, "c": 20.058}, "sites": [["Ba", "4c", 0, 0.2189, 0.25], ["Zr", "4a", 0, 0, 0], ["Zr", "8f", 0, 0.262, 0.5743], ["Zr", "8f", 0, 0.4716, 0.1526], ["N", "4c", 0, 0.525, 0.25], ["N", "8f", 0, 0.0953, 0.101], ["N", "8f", 0, 0.1591, 0.6587], ["N", "8f", 0, 0.3645, 0.0313]], "relaxed_in": "r²SCAN", "starting_structure": "a calculated one from the Alexandria database"}, "values": {"mean_charges_e": {"Ba": 1.39, "Zr": 2.24, "N": -1.8}, "charges_of_unlike_sites_e": {"N1": -1.66, "N2": -1.87, "N3": -1.72, "N4": -1.88}, "mean_basin_volumes_Å3": {"Ba": 21.0, "Zr": 11.3, "N": 14.3}}, "ground_state": {"method": "r²SCAN", "program": "our DFT code", "energy_above_hull_meV_per_atom": 6, "magnetic_order": "none"}, "run_times": {"this_property": ["Our DFT code, r²SCAN single point with Bader charges (26 atoms, 300 k-points): 37 s on 16 vCPUs (Intel Xeon)."]}}